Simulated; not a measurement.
{"formula": "LiTl2AgTe4", "space_group": "I-4", "property": "relaxed structure and formation energy", "method": {"name": "r²SCAN+rVV10", "program": "dft"}, "notes": ["A learned potential took the relaxation's first steps, and DFT finished it. No distortion of lower symmetry was looked for, except any that an order of spins or orbitals brings, so the crystal may be unstable against one.", "The values with spin–orbit coupling rest on a further run, with no atom moved. All the others leave it out.", "The hull is built from a list of measured and predicted phases of these elements, in the same method. Most of those were relaxed by a learned potential and then loosely by DFT, which in a few left the potential's cell as it was.", "In our tests the cohesive energies of 22 transition metals missed by 0.4 eV per atom on average, and a compound carries its elements' errors in proportion.", "Without spin–orbit coupling, which lowers free atoms of Tl, Pb, Bi and Po, the cohesive energy is too high.", "A label such as Tl1 counts that element's sites, in the structure's order.", "The formation energy is relative to bcc Li, hcp Tl, fcc Ag and trigonal Te.", "Our list of phases has no other structure of this formula, so none was compared.", "Its two gaps alone don't show whether spin–orbit coupling has inverted the bands.", "r²SCAN+rVV10 puts Cu's and Ag's filled d levels too high, so such a compound's gap is typically 0.6 to 1.1 eV too narrow, and can close.", "With spin–orbit coupling a gap in r²SCAN+rVV10 is usually too narrow, unless the bands are inverted, so it needn't be nearer the real one than the gap without."], "caution": "Some of these results are doubtful; see the notes after them.", "values": {"formation_energy_eV_per_atom": -0.313, "energy_above_hull_meV_per_atom": 71, "cohesive_energy_eV_per_atom": 2.75, "band_gap_eV": 0.42, "gap_is_direct": true, "least_direct_gap_eV": 0.42, "density_g_per_cm3": 6.3, "volume_Å3_per_atom": 34.06, "magnetic_order": "none", "formation_energy_with_spin_orbit_eV_per_atom": -0.312, "band_gap_with_spin_orbit_eV": 0.18, "least_direct_gap_with_spin_orbit_eV": 0.18, "dimensions_of_bonding": 3, "is_polar": false, "nearest_neighbours_Å": {"Li–Te": 2.73, "Ag–Te": 2.77, "Tl–Te": 2.87}, "neighbours": {"Li": "4 Te at 2.73 Å [LiTe₄ tetrahedron]", "Tl1": "4 Te at 2.87 Å [TlTe₄ tetrahedron]", "Tl2": "4 Te at 2.87 Å [TlTe₄ tetrahedron]", "Ag": "4 Te at 2.77 Å [AgTe₄ tetrahedron]", "Te": "1 Li at 2.73 Å, 1 Ag at 2.77 Å and 2 Tl at 2.87 Å"}, "lowest_mixture_of_other_formulas": [{"formula": "TlAgTe2", "space_group": "P4/nmm", "share_of_atoms": 0.5, "formation_energy_eV_per_atom": -0.185, "structure_is_from": "Alexandria"}, {"formula": "Tl2Te3", "space_group": "C2/c", "share_of_atoms": 0.312, "formation_energy_eV_per_atom": -0.224, "structure_is_from": "the Materials Project"}, {"formula": "Li2Te", "space_group": "Fm-3m", "share_of_atoms": 0.188, "formation_energy_eV_per_atom": -1.178, "structure_is_from": "the Materials Project"}], "energy_above_that_mixture_meV_per_atom": 71}, "structure": {"cell": {"a": 6.487, "c": 12.952}, "sites": [["Li", "2a", 0, 0, 0], ["Tl", "2b", 0, 0, 0.5], ["Tl", "2c", 0, 0.5, 0.25], ["Ag", "2d", 0, 0.5, 0.75], ["Te", "8g", 0.2338, 0.2474, 0.8761]], "relaxed_in": "r²SCAN+rVV10", "before_relaxation": {"source": "a calculated one from the Open Quantum Materials Database", "space_group": "I-4", "cell": {"a": 6.567, "c": 13.212}, "sites": [["Li", "2a", 0, 0, 0], ["Tl", "2b", 0, 0, 0.5], ["Tl", "2c", 0, 0.5, 0.25], ["Ag", "2d", 0, 0.5, 0.75], ["Te", "8g", 0.2317, 0.2474, 0.8761]]}}, "notes_on_the_results": {"notes": ["With a gap as narrow as this crystal's, r²SCAN+rVV10 can put the wrong valley lowest, as it does in Ge.", "Through its 4 Te, Li shares corners with 8 Tl and 4 Ag. Through its 4 Te, each Tl shares corners with 4 Li, 4 Tl (Tl–Te–Tl 106°) and 4 Ag. Through its 4 Te, Ag shares corners with 4 Li and 8 Tl.", "No moments survive from a start with parallel spins.", "The band gap is direct, at Γ."], "on_the_method": {"known_error": "On compounds with a large volume per atom in our tests, it missed measured formation enthalpies by 0.06 eV per atom and volumes by 1.7% on average. Its competing phases and elements may have used any of our builds. Put on one zero, their energies agreed within 0.13 meV per atom in nine of ten, but about one magnetic run in fifty ended in another state."}}, "run_times": {"relaxation_and_ground_state": ["The learned potential PET-MAD, first guess at the structure, which DFT may not use (8 atoms): 14 s on 4 vCPUs (AMD EPYC).", "r²SCAN+rVV10 single point, 3 runs (8 atoms): from 14 s (4×4×4 k-mesh) to 23 s (32 k-points, spin-polarised) on 4 vCPUs (Intel Xeon), summing to 55 s.", "r²SCAN+rVV10 relaxation (8 atoms, 75 k-points, 4 steps): 22 s on 16 vCPUs (Intel Xeon).", "r²SCAN+rVV10 single point with band energies (8 atoms, 75 k-points, bands at 80 k-points): 14 s on 16 vCPUs (Intel Xeon).", "r²SCAN+rVV10 single point with band energies (8 atoms, 75 k-points, bands at 3 k-points): 18 s on 4 vCPUs (Intel Xeon).", "r²SCAN+rVV10+SOC single point with band energies, 2 runs (8 atoms, 4×4×4 k-mesh): 15 s (bands at 9 k-points) and 21 s (with a search for the band edges over many further k-points) on 16 vCPUs (Intel Xeon).", "Together these used 25 vCPU-minutes."]}}